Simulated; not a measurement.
{"material": "amorphous Al₀.₉Si₀.₁N₁.₀₃ on InAlAs₂", "family": "amorphous insulators on silicon, germanium and other cubic channels", "design": {"channel": "InAlAs2", "host": "Al", "guest": "Si", "share": 0.1, "nitrogen": 1}, "what": "one periodic stack of amorphous Al₀.₉Si₀.₁N₁.₀₃ and InAlAs₂(001), with two interfaces", "formula": "Al110In24As40N106Si9", "method": "A stack is periodic, with two abrupt interfaces on InAlAs₂(001), and has no native oxide, interlayer, hydrogen or fixed charge. Both of the channel's faces end in Al and In. The insulator has just enough extra anions to take the electrons of the faces' cut bonds. The channel is an unstrained, ordered cell of eight atoms, and not a random alloy. The insulator was melted and quenched between the faces by the learned potential PET-MAD, with every mass set to 25 u, under restraints that keep the channel whole, its back bonds free of anions, the anions apart and the film unpolarised. Then r²SCAN relaxed it for up to about eight steps at one k-point, with the channel's inner planes held, and lined up the two sides by the potentials at their atoms. The insulator's edges are medians over 6 cells of the glass alone, which PET-MAD quenched and r²SCAN relaxed. They are from PBE0 with 1/ε∞ of exact exchange, in one snapshot of PET-MAD's zero-point and 300 K vibrations. The channel's edges are HSE06's at r²SCAN's lattice, with the valence edge raised as spin–orbit coupling raises r²SCAN's. The code is our DFT code, but for the channel's lattice and spin–orbit shift and the glass's ε∞, which are VASP's.", "check_against_measurements": {"summary": "This method failed its check, against internal photoemission from one group on 12 channels and photoemission from seven groups on silicon. Between channels, a change in the insulator's conduction edge over the channel's valence edge was 0.68 eV off (root mean square), where 0.5 was allowed and predicting no change gives 0.70. A change of insulator was 0.69 eV off for electrons, against 0.64, and 0.87 for holes, against 0.92. Without silica, both were about twice as far off as predicting no change. Against internal photoemission, the conduction edges of insulators other than silica lay 0.5 eV too low on silicon, on average, and 0.5 eV too high on germanium. Barriers for holes were 0.7 eV too high on average, and Al₂O₃'s and HfO₂'s on silicon 0.9 to 2.3 eV too high. Nine of the alloy channels weren't compared, SiGe among them. The channel's gap, which the barrier for electrons subtracts, is unchecked, as are the density, the permittivity and the bonds.", "properties": {}}, "caveats": ["The potential feels no long-range field, and it sets where the ions near the interface end up, and so the interface's dipole. Melting eight pairs again in r²SCAN moved their mean barriers by up to 0.7 eV, and the standard errors leave that out.", "A stack has a gap if r²SCAN gives it over 0.3 eV at its one k-point. The others are averaged in, and the mean is unsound if they are the majority.", "By our own rule, a cell is partly crystallised if its cations' strongest Bragg peak is over half a perfect crystal's. Glassy ones have 0.15 to 0.4 of it, and some lie between.", "The hybrid's gaps of these glasses can miss those of real films by about 2 eV either way. Silica's is 9.9 eV against a measured 8.9 (Afanas'ev and Stesmans, 2000)."], "this_stack": {"electron_barrier_ev": 0.871, "hole_barrier_ev": 1.504, "r2scan_gap_at_one_k_point_ev": 1.431}, "mean_of_all_stacks": {"electron_barrier_ev": 0.918, "hole_barrier_ev": 1.457, "percent_with_a_gap": 90.0}, "partly_crystallised": false, "strongest_bragg_peak_of_the_cations": 0.188, "mean_atom_of_the_channel_faces": {"bonds_to_insulator_anions": 1.812, "bonds_to_insulator_cations": 0.438, "bonds_along_the_face": 0.0, "share_with_under_four_bonds": 0.25}, "largest_force_left_ev_angstrom": 0.122, "quench_ps": 13.8, "structure_from_learned_potential": {"lattice_angstrom": [[11.771, 0.0, 0.0], [0.0, 11.771, 0.0], [0.0, 0.0, 34.368]], "sites_fractional": [["Al", 0.0717, 0.0325, 0.4288], ["In", 0.2703, 0.2847, 0.4164], ["Al", 0.0657, 0.549, 0.4527], ["In", 0.2782, 0.7762, 0.4144], ["Al", 0.485, 0.0098, 0.4286], ["In", 0.7289, 0.2323, 0.4235], ["Al", 0.4766, 0.5123, 0.4339], ["In", 0.7798, 0.8142, 0.4314], ["As", 0.1036, 0.3952, 0.385], ["As", 0.3982, 0.1392, 0.381], ["As", 0.1236, 0.8909, 0.3789], ["As", 0.3982, 0.6266, 0.379], ["As", 0.612, 0.3902, 0.3878], ["As", 0.8988, 0.1231, 0.3903], ["As", 0.6099, 0.8821, 0.3875], ["As", 0.8998, 0.6439, 0.3969], ["Al", 0.0049, 0.2568, 0.3437], ["In", 0.2631, 0.0153, 0.3393], ["Al", 0.0011, 0.7532, 0.3436], ["In", 0.2488, 0.5003, 0.3415], ["Al", 0.5119, 0.2638, 0.341], ["In", 0.7555, 0.0043, 0.3439], ["Al", 0.5097, 0.7554, 0.3406], ["In", 0.7606, 0.5135, 0.3472], ["As", 0.1142, 0.125, 0.2997], ["As", 0.3858, 0.375, 0.2997], ["As", 0.1142, 0.625, 0.2997], ["As", 0.3858, 0.875, 0.2997], ["As", 0.6142, 0.125, 0.2997], ["As", 0.8858, 0.375, 0.2997], ["As", 0.6142, 0.625, 0.2997], ["As", 0.8858, 0.875, 0.2997], ["Al", 0.0, 0.0, 0.2569], ["In", 0.25, 0.25, 0.2569], ["Al", 0.0, 0.5, 0.2569], ["In", 0.25, 0.75, 0.2569], ["Al", 0.5, 0.0, 0.2569], ["In", 0.75, 0.25, 0.2569], ["Al", 0.5, 0.5, 0.2569], ["In", 0.75, 0.75, 0.2569], ["As", 0.1142, 0.375, 0.2141], ["As", 0.3858, 0.125, 0.2141], ["As", 0.1142, 0.875, 0.2141], ["As", 0.3858, 0.625, 0.2141], ["As", 0.6142, 0.375, 0.2141], ["As", 0.8858, 0.125, 0.2141], ["As", 0.6142, 0.875, 0.2141], ["As", 0.8858, 0.625, 0.2141], ["Al", 0.0, 0.25, 0.1712], ["In", 0.25, 0.0, 0.1712], ["Al", 0.0, 0.75, 0.1712], ["In", 0.25, 0.5, 0.1712], ["Al", 0.5, 0.25, 0.1712], ["In", 0.75, 0.0, 0.1712], ["Al", 0.5, 0.75, 0.1712], ["In", 0.75, 0.5, 0.1712], ["As", 0.1142, 0.125, 0.1284], ["As", 0.3858, 0.375, 0.1284], ["As", 0.1142, 0.625, 0.1284], ["As", 0.3858, 0.875, 0.1284], ["As", 0.6142, 0.125, 0.1284], ["As", 0.8858, 0.375, 0.1284], ["As", 0.6142, 0.625, 0.1284], ["As", 0.8858, 0.875, 0.1284], ["Al", 0.0059, 0.9943, 0.085], ["In", 0.2533, 0.2468, 0.0833], ["Al", 0.9934, 0.5066, 0.0835], ["In", 0.2514, 0.7509, 0.0837], ["Al", 0.497, 0.0021, 0.0846], ["In", 0.7482, 0.2488, 0.0849], ["Al", 0.499, 0.5, 0.084], ["In", 0.7575, 0.7406, 0.083], ["As", 0.1089, 0.3768, 0.0403], ["As", 0.3873, 0.1255, 0.0389], ["As", 0.1125, 0.8719, 0.0387], ["As", 0.3906, 0.6283, 0.038], ["As", 0.6051, 0.3668, 0.0417], ["As", 0.8844, 0.1095, 0.0421], ["As", 0.6088, 0.8651, 0.0453], ["As", 0.8913, 0.6278, 0.0328], ["Al", 0.9545, 0.2717, 0.0065], ["In", 0.269, 0.9774, 0.9982], ["Al", 0.033, 0.7599, 0.9808], ["In", 0.209, 0.5483, 0.0044], ["Al", 0.5226, 0.2249, 0.9913], ["In", 0.7203, 0.0029, 0.0027], ["Al", 0.4892, 0.7797, 0.9927], ["In", 0.7637, 0.4638, 0.0015], ["N", 0.8887, 0.5192, 0.7398], ["N", 0.8303, 0.7456, 0.6515], ["Al", 0.2684, 0.3187, 0.852], ["Si", 0.7317, 0.1811, 0.5753], ["Al", 0.5419, 0.4041, 0.9241], ["N", 0.7822, 0.9267, 0.4829], ["N", 0.7279, 0.9299, 0.9326], ["N", 0.6533, 0.1194, 0.5365], ["N", 0.7455, 0.6744, 0.8032], ["N", 0.9856, 0.8462, 0.9397], ["N", 0.951, 0.0031, 0.5437], ["N", 0.4943, 0.981, 0.5814], ["N", 0.5342, 0.8304, 0.8893], ["Al", 0.9223, 0.2511, 0.7701], ["N", 0.5811, 0.6712, 0.6647], ["N", 0.1186, 0.5937, 0.874], ["N", 0.7887, 0.9551, 0.7719], ["N", 0.1326, 0.6515, 0.9642], ["Al", 0.9787, 0.1595, 0.5525], ["Al", 0.6557, 0.5976, 0.9251], ["N", 0.1783, 0.127, 0.8089], ["Al", 0.6958, 0.8154, 0.7836], ["N", 0.3626, 0.166, 0.5933], ["Al", 0.5577, 0.0458, 0.6796], ["Al", 0.1055, 0.2532, 0.4825], ["N", 0.9493, 0.4973, 0.8234], ["N", 0.6292, 0.1272, 0.9751], ["Si", 0.7992, 0.3491, 0.9278], ["N", 0.7364, 0.5912, 0.5989], ["N", 0.4823, 0.2805, 0.5264], ["N", 0.1348, 0.5248, 0.7044], ["N", 0.3081, 0.5026, 0.5239], ["Al", 0.3421, 0.9064, 0.9226], ["Al", 0.9316, 0.995, 0.7505], ["N", 0.5427, 0.2896, 0.75], ["N", 0.0573, 0.3224, 0.6899], ["N", 0.6681, 0.1774, 0.8195], ["Al", 0.0865, 0.7703, 0.4789], ["Al", 0.4126, 0.2267, 0.7702], ["N", 0.68, 0.7968, 0.7283], ["N", 0.5443, 0.5284, 0.562], ["N", 0.7586, 0.8525, 0.5739], ["Al", 0.3561, 0.3531, 0.505], ["Al", 0.7032, 0.5539, 0.5472], ["N", 0.9868, 0.6493, 0.4886], ["Al", 0.3553, 0.4657, 0.7865], ["Al", 0.0084, 0.846, 0.8265], ["N", 0.9785, 0.9245, 0.6271], ["Al", 0.0881, 0.9516, 0.5256], ["Si", 0.7213, 0.9384, 0.7265], ["N", 0.5379, 0.321, 0.8742], ["Al", 0.6976, 0.7796, 0.6745], ["N", 0.9444, 0.4645, 0.6234], ["Al", 0.5865, 0.6248, 0.6106], ["Al", 0.5995, 0.2183, 0.4954], ["Al", 0.264, 0.7867, 0.6378], ["Al", 0.2323, 0.1611, 0.5598], ["N", 0.493, 0.3477, 0.6637], ["N", 0.1806, 0.1356, 0.4497], ["Al", 0.6614, 0.3057, 0.789], ["N", 0.4262, 0.098, 0.7994], ["N", 0.936, 0.1715, 0.655], ["Al", 0.5487, 0.466, 0.8507], ["Al", 0.7905, 0.7262, 0.8521], ["Al", 0.0652, 0.2016, 0.839], ["N", 0.3851, 0.7715, 0.5354], ["Al", 0.0222, 0.4709, 0.8734], ["Al", 0.0708, 0.812, 0.603], ["N", 0.9787, 0.1365, 0.7392], ["N", 0.3716, 0.9125, 0.4538], ["Al", 0.6491, 0.9421, 0.6035], ["N", 0.5737, 0.8671, 0.5134], ["Al", 0.9108, 0.0188, 0.4917], ["N", 0.2063, 0.7315, 0.7283], ["Al", 0.6406, 0.5525, 0.7883], ["N", 0.3509, 0.4669, 0.7309], ["Al", 0.5442, 0.3726, 0.5641], ["N", 0.8561, 0.2592, 0.564], ["Al", 0.3197, 0.0909, 0.8373], ["N", 0.3983, 0.8841, 0.9709], ["Al", 0.45, 0.7952, 0.485], ["N", 0.0943, 0.4153, 0.4779], ["N", 0.4513, 0.7392, 0.749], ["N", 0.8326, 0.4618, 0.5283], ["N", 0.6144, 0.9132, 0.6559], ["Al", 0.8421, 0.3924, 0.8365], ["Al", 0.6664, 0.0799, 0.9273], ["N", 0.2093, 0.9988, 0.9344], ["Si", 0.0345, 0.1756, 0.6954], ["Al", 0.5023, 0.1438, 0.5643], ["N", 0.9624, 0.1896, 0.4965], ["Al", 0.8421, 0.3048, 0.5088], ["N", 0.4481, 0.6323, 0.4741], ["N", 0.2417, 0.8978, 0.6021], ["N", 0.0371, 0.1338, 0.8886], ["N", 0.7194, 0.2993, 0.4783], ["Al", 0.7261, 0.8149, 0.5218], ["Si", 0.631, 0.2052, 0.8657], ["N", 0.2383, 0.0101, 0.5277], ["Al", 0.3624, 0.0127, 0.6161], ["Al", 0.093, 0.442, 0.8062], ["N", 0.7463, 0.712, 0.9034], ["Al", 0.5023, 0.8007, 0.647], ["Al", 0.1655, 0.4304, 0.5277], ["Al", 0.802, 0.0927, 0.6584], ["N", 0.6931, 0.4491, 0.9385], ["N", 0.0473, 0.9328, 0.4715], ["N", 0.0512, 0.9265, 0.7768], ["Al", 0.6571, 0.2012, 0.7256], ["Al", 0.565, 0.6684, 0.7196], ["Al", 0.2661, 0.0218, 0.4755], ["Al", 0.4132, 0.6923, 0.7972], ["Al", 0.9056, 0.6034, 0.7859], ["N", 0.4591, 0.2965, 0.9495], ["N", 0.6205, 0.5217, 0.7346], ["N", 0.3622, 0.4132, 0.4523], ["N", 0.1425, 0.0902, 0.6771], ["N", 0.6888, 0.4324, 0.8209], ["Al", 0.6714, 0.0404, 0.7958], ["N", 0.2137, 0.5396, 0.7921], ["N", 0.8917, 0.3805, 0.8902], ["N", 0.1262, 0.7951, 0.5338], ["Al", 0.5115, 0.9525, 0.8575], ["Si", 0.2681, 0.8348, 0.8581], ["Al", 0.4637, 0.977, 0.7697], ["N", 0.186, 0.6619, 0.4543], ["Al", 0.2831, 0.0874, 0.7019], ["N", 0.9135, 0.2396, 0.825], ["N", 0.1214, 0.3536, 0.8516], ["N", 0.6047, 0.0365, 0.7343], ["N", 0.1267, 0.8677, 0.8624], ["Al", 0.9262, 0.4232, 0.5705], ["Al", 0.1735, 0.6717, 0.914], ["Al", 0.0413, 0.6543, 0.5402], ["Al", 0.4142, 0.2278, 0.642], ["Al", 0.8094, 0.5291, 0.6412], ["Al", 0.1076, 0.6765, 0.6886], ["N", 0.3703, 0.826, 0.6702], ["N", 0.4081, 0.0838, 0.6653], ["N", 0.3509, 0.9558, 0.8647], ["N", 0.8789, 0.8491, 0.8565], ["Al", 0.2641, 0.8601, 0.5502], ["N", 0.5785, 0.9141, 0.807], ["N", 0.0982, 0.1505, 0.5857], ["Al", 0.0602, 0.0781, 0.6312], ["N", 0.003, 0.7894, 0.7029], ["N", 0.3032, 0.1946, 0.8817], ["Al", 0.0826, 0.9294, 0.9098], ["Al", 0.072, 0.7885, 0.7513], ["Al", 0.4272, 0.6035, 0.5312], ["N", 0.7676, 0.3988, 0.6681], ["Si", 0.4972, 0.8477, 0.5574], ["Al", 0.8701, 0.9588, 0.586], ["Al", 0.7632, 0.4406, 0.7229], ["Al", 0.4583, 0.6999, 0.9064], ["N", 0.2834, 0.2282, 0.7297], ["Al", 0.2972, 0.5578, 0.4726], ["N", 0.574, 0.0966, 0.4605], ["Al", 0.8212, 0.7265, 0.5986], ["Al", 0.0174, 0.4423, 0.7257], ["N", 0.7735, 0.2921, 0.7498], ["Al", 0.4464, 0.213, 0.9046], ["Al", 0.1964, 0.2509, 0.7743], ["N", 0.6673, 0.1658, 0.6737], ["N", 0.8327, 0.9631, 0.6932], ["N", 0.2877, 0.7521, 0.8192], ["Al", 0.9325, 0.3331, 0.655], ["N", 0.305, 0.7566, 0.9023], ["N", 0.4819, 0.5499, 0.8088], ["N", 0.3266, 0.3222, 0.8034], ["N", 0.0242, 0.709, 0.7955], ["Al", 0.4948, 0.4116, 0.7156], ["Al", 0.6448, 0.0046, 0.4969], ["N", 0.9685, 0.7004, 0.5841], ["N", 0.749, 0.2114, 0.9016], ["N", 0.8663, 0.3321, 0.971], ["N", 0.5727, 0.7132, 0.9526], ["Al", 0.8516, 0.5863, 0.497], ["N", 0.5534, 0.0932, 0.8872], ["N", 0.7619, 0.0647, 0.6055], ["N", 0.5339, 0.7641, 0.5952], ["N", 0.2216, 0.2768, 0.522], ["Al", 0.8972, 0.2118, 0.8795], ["Al", 0.856, 0.846, 0.9108], ["Al", 0.1577, 0.6548, 0.8242], ["Al", 0.2169, 0.3764, 0.7087], ["Al", 0.1837, 0.0046, 0.7744], ["Al", 0.1814, 0.1292, 0.9082], ["N", 0.1408, 0.6918, 0.6348], ["Si", 0.6415, 0.8143, 0.9215], ["N", 0.6231, 0.2696, 0.5948], ["N", 0.0712, 0.5055, 0.5608], ["N", 0.3109, 0.9687, 0.7417], ["Al", 0.3343, 0.8172, 0.7224], ["N", 0.7305, 0.6659, 0.5102], ["Al", 0.0505, 0.5769, 0.6096], ["N", 0.0693, 0.3433, 0.7667], ["Al", 0.2389, 0.5829, 0.7395], ["Al", 0.6414, 0.3071, 0.6495], ["N", 0.5215, 0.5506, 0.897], ["Si", 0.9178, 0.8524, 0.6705]]}, "structure_after_r2scan": {"lattice_angstrom": [[11.771, 0.0, 0.0], [0.0, 11.771, 0.0], [0.0, 0.0, 34.368]], "sites_fractional": [["Al", 0.0648, 0.0221, 0.432], ["In", 0.2645, 0.2747, 0.4196], ["Al", 0.0593, 0.5331, 0.455], ["In", 0.2707, 0.7655, 0.4171], ["Al", 0.4751, 0.9972, 0.4318], ["In", 0.7409, 0.2445, 0.4241], ["Al", 0.4699, 0.5042, 0.437], ["In", 0.7722, 0.8079, 0.433], ["As", 0.1031, 0.3903, 0.3868], ["As", 0.3953, 0.1329, 0.3834], ["As", 0.121, 0.8856, 0.3809], ["As", 0.3965, 0.622, 0.3812], ["As", 0.6085, 0.3885, 0.3891], ["As", 0.8997, 0.1221, 0.3912], ["As", 0.6048, 0.8786, 0.3889], ["As", 0.895, 0.6414, 0.3971], ["Al", 0.0046, 0.2549, 0.3437], ["In", 0.2598, 0.011, 0.3405], ["Al", 0.999, 0.7516, 0.3439], ["In", 0.2468, 0.4976, 0.3423], ["Al", 0.5075, 0.2585, 0.3422], ["In", 0.7532, 0.0022, 0.345], ["Al", 0.5063, 0.7522, 0.3414], ["In", 0.7574, 0.5119, 0.3471], ["As", 0.1142, 0.125, 0.2997], ["As", 0.3858, 0.375, 0.2997], ["As", 0.1142, 0.625, 0.2997], ["As", 0.3858, 0.875, 0.2997], ["As", 0.6142, 0.125, 0.2997], ["As", 0.8858, 0.375, 0.2997], ["As", 0.6142, 0.625, 0.2997], ["As", 0.8858, 0.875, 0.2997], ["Al", 0.0, 0.0, 0.2569], ["In", 0.25, 0.25, 0.2569], ["Al", 0.0, 0.5, 0.2569], ["In", 0.25, 0.75, 0.2569], ["Al", 0.5, 0.0, 0.2569], ["In", 0.75, 0.25, 0.2569], ["Al", 0.5, 0.5, 0.2569], ["In", 0.75, 0.75, 0.2569], ["As", 0.1142, 0.375, 0.2141], ["As", 0.3858, 0.125, 0.2141], ["As", 0.1142, 0.875, 0.2141], ["As", 0.3858, 0.625, 0.2141], ["As", 0.6142, 0.375, 0.2141], ["As", 0.8858, 0.125, 0.2141], ["As", 0.6142, 0.875, 0.2141], ["As", 0.8858, 0.625, 0.2141], ["Al", 0.0, 0.25, 0.1712], ["In", 0.25, 0.0, 0.1712], ["Al", 0.0, 0.75, 0.1712], ["In", 0.25, 0.5, 0.1712], ["Al", 0.5, 0.25, 0.1712], ["In", 0.75, 0.0, 0.1712], ["Al", 0.5, 0.75, 0.1712], ["In", 0.75, 0.5, 0.1712], ["As", 0.1142, 0.125, 0.1284], ["As", 0.3858, 0.375, 0.1284], ["As", 0.1142, 0.625, 0.1284], ["As", 0.3858, 0.875, 0.1284], ["As", 0.6142, 0.125, 0.1284], ["As", 0.8858, 0.375, 0.1284], ["As", 0.6142, 0.625, 0.1284], ["As", 0.8858, 0.875, 0.1284], ["Al", 0.0071, 0.9926, 0.086], ["In", 0.2529, 0.247, 0.0845], ["Al", 0.9944, 0.5044, 0.0835], ["In", 0.2515, 0.7489, 0.0844], ["Al", 0.4979, 0.9997, 0.0852], ["In", 0.7502, 0.246, 0.0853], ["Al", 0.5008, 0.4973, 0.0846], ["In", 0.7594, 0.7383, 0.084], ["As", 0.109, 0.3718, 0.0408], ["As", 0.3852, 0.1225, 0.0411], ["As", 0.109, 0.8666, 0.0406], ["As", 0.3894, 0.6234, 0.0394], ["As", 0.6034, 0.3608, 0.0427], ["As", 0.8837, 0.1028, 0.0432], ["As", 0.6044, 0.8554, 0.0474], ["As", 0.8901, 0.6255, 0.0335], ["Al", 0.9559, 0.2633, 0.0086], ["In", 0.2681, 0.9714, 0.0015], ["Al", 0.0257, 0.7556, 0.9835], ["In", 0.2067, 0.5463, 0.0061], ["Al", 0.5214, 0.2134, 0.9939], ["In", 0.7201, 0.9903, 0.0054], ["Al", 0.4851, 0.7712, 0.9945], ["In", 0.7648, 0.456, 0.0036], ["N", 0.8818, 0.5019, 0.7439], ["N", 0.8233, 0.7287, 0.6557], ["Al", 0.2641, 0.3028, 0.8556], ["Si", 0.7235, 0.1644, 0.579], ["Al", 0.5376, 0.3875, 0.9271], ["N", 0.7706, 0.9137, 0.4869], ["N", 0.7193, 0.9132, 0.9361], ["N", 0.6445, 0.1046, 0.5405], ["N", 0.7386, 0.6569, 0.8075], ["N", 0.9755, 0.8444, 0.9438], ["N", 0.9437, 0.9864, 0.5472], ["N", 0.4865, 0.9648, 0.5853], ["N", 0.5345, 0.8076, 0.8899], ["Al", 0.9171, 0.2312, 0.7739], ["N", 0.5737, 0.6531, 0.6684], ["N", 0.1142, 0.5752, 0.8781], ["N", 0.7808, 0.9362, 0.7754], ["N", 0.1246, 0.648, 0.9671], ["Al", 0.971, 0.1427, 0.556], ["Al", 0.6495, 0.5811, 0.9285], ["N", 0.1736, 0.1082, 0.813], ["Al", 0.6871, 0.7969, 0.7873], ["N", 0.355, 0.1502, 0.5968], ["Al", 0.5503, 0.0277, 0.6832], ["Al", 0.0982, 0.2384, 0.4861], ["N", 0.9453, 0.4782, 0.8273], ["N", 0.6269, 0.1144, 0.9784], ["Si", 0.795, 0.333, 0.931], ["N", 0.7296, 0.576, 0.6027], ["N", 0.4751, 0.2666, 0.5301], ["N", 0.1279, 0.5064, 0.7088], ["N", 0.2996, 0.4894, 0.527], ["Al", 0.3314, 0.8935, 0.9265], ["Al", 0.9241, 0.9748, 0.7536], ["N", 0.5375, 0.2721, 0.7538], ["N", 0.0501, 0.3048, 0.694], ["N", 0.6649, 0.1586, 0.8231], ["Al", 0.0768, 0.7554, 0.48], ["Al", 0.4067, 0.2097, 0.7736], ["N", 0.6713, 0.7789, 0.7319], ["N", 0.5374, 0.5125, 0.5659], ["N", 0.75, 0.8362, 0.5781], ["Al", 0.3491, 0.3402, 0.5081], ["Al", 0.6966, 0.5381, 0.5512], ["N", 0.9788, 0.6333, 0.4913], ["Al", 0.3499, 0.4475, 0.7902], ["Al", 0.0024, 0.8283, 0.8309], ["N", 0.9697, 0.9096, 0.6315], ["Al", 0.0792, 0.9348, 0.527], ["Si", 0.7132, 0.9202, 0.7302], ["N", 0.5353, 0.3032, 0.8778], ["Al", 0.6896, 0.7608, 0.6782], ["N", 0.9377, 0.4492, 0.6272], ["Al", 0.5782, 0.6079, 0.614], ["Al", 0.5899, 0.2018, 0.4978], ["Al", 0.2576, 0.7666, 0.6413], ["Al", 0.2234, 0.1465, 0.5631], ["N", 0.4853, 0.3295, 0.6676], ["N", 0.1742, 0.1227, 0.4534], ["Al", 0.6562, 0.2871, 0.7927], ["N", 0.4214, 0.0827, 0.8032], ["N", 0.9281, 0.1551, 0.6592], ["Al", 0.5445, 0.4481, 0.8544], ["Al", 0.7825, 0.7107, 0.8562], ["Al", 0.0607, 0.1825, 0.8429], ["N", 0.3759, 0.7562, 0.5391], ["Al", 0.0177, 0.453, 0.8771], ["Al", 0.0651, 0.7987, 0.6085], ["N", 0.9738, 0.1167, 0.7431], ["N", 0.3636, 0.8974, 0.457], ["Al", 0.6412, 0.9257, 0.6073], ["N", 0.5651, 0.8496, 0.5182], ["Al", 0.9, 0.0038, 0.4952], ["N", 0.1977, 0.713, 0.7328], ["Al", 0.6342, 0.5344, 0.7921], ["N", 0.343, 0.4477, 0.7348], ["Al", 0.5379, 0.3564, 0.5676], ["N", 0.8481, 0.2421, 0.568], ["Al", 0.3157, 0.0744, 0.8411], ["N", 0.3978, 0.8792, 0.9734], ["Al", 0.4412, 0.7815, 0.4885], ["N", 0.0853, 0.3999, 0.481], ["N", 0.4423, 0.7167, 0.7528], ["N", 0.8242, 0.4449, 0.5321], ["N", 0.607, 0.895, 0.6597], ["Al", 0.8381, 0.373, 0.8399], ["Al", 0.6596, 0.063, 0.9307], ["N", 0.2024, 0.9874, 0.9386], ["Si", 0.0276, 0.158, 0.6992], ["Al", 0.4941, 0.1278, 0.5671], ["N", 0.9544, 0.1741, 0.5005], ["Al", 0.8338, 0.2869, 0.5127], ["N", 0.4416, 0.6192, 0.4777], ["N", 0.2303, 0.8772, 0.6054], ["N", 0.0324, 0.1113, 0.8927], ["N", 0.7122, 0.2812, 0.4813], ["Al", 0.7176, 0.7998, 0.5255], ["Si", 0.6274, 0.1871, 0.8691], ["N", 0.229, 0.9951, 0.531], ["Al", 0.3536, 0.9962, 0.6192], ["Al", 0.0883, 0.4223, 0.81], ["N", 0.7438, 0.6946, 0.908], ["Al", 0.4942, 0.7829, 0.6511], ["Al", 0.1568, 0.4171, 0.5305], ["Al", 0.7946, 0.0758, 0.6622], ["N", 0.6887, 0.4325, 0.9413], ["N", 0.0334, 0.9192, 0.4735], ["N", 0.0432, 0.9086, 0.7812], ["Al", 0.6502, 0.1828, 0.7293], ["Al", 0.5573, 0.6491, 0.7233], ["Al", 0.2628, 0.0104, 0.479], ["Al", 0.4051, 0.6728, 0.8014], ["Al", 0.8996, 0.5851, 0.7905], ["N", 0.4538, 0.2814, 0.9525], ["N", 0.6138, 0.5032, 0.7384], ["N", 0.3581, 0.4024, 0.4555], ["N", 0.1354, 0.0732, 0.6806], ["N", 0.6842, 0.414, 0.8244], ["Al", 0.6636, 0.0221, 0.7991], ["N", 0.2084, 0.5212, 0.7962], ["N", 0.8885, 0.3608, 0.8935], ["N", 0.1186, 0.78, 0.534], ["Al", 0.506, 0.9331, 0.8611], ["Si", 0.2618, 0.8184, 0.8624], ["Al", 0.456, 0.9615, 0.7737], ["N", 0.1786, 0.6468, 0.4564], ["Al", 0.2759, 0.0693, 0.7055], ["N", 0.9094, 0.2196, 0.8288], ["N", 0.1167, 0.3345, 0.8558], ["N", 0.5975, 0.0194, 0.7381], ["N", 0.1199, 0.85, 0.8678], ["Al", 0.9198, 0.4082, 0.5738], ["Al", 0.1658, 0.6619, 0.9167], ["Al", 0.0344, 0.6424, 0.5428], ["Al", 0.4077, 0.2101, 0.6455], ["Al", 0.8011, 0.5107, 0.6444], ["Al", 0.1, 0.6585, 0.6931], ["N", 0.3618, 0.8068, 0.6742], ["N", 0.4006, 0.0657, 0.6687], ["N", 0.3454, 0.9395, 0.8687], ["N", 0.8713, 0.8335, 0.8603], ["Al", 0.2533, 0.8437, 0.5528], ["N", 0.5699, 0.8967, 0.81], ["N", 0.0896, 0.1363, 0.5896], ["Al", 0.0515, 0.0628, 0.6348], ["N", 0.9955, 0.7735, 0.7072], ["N", 0.2998, 0.1794, 0.8853], ["Al", 0.0708, 0.9269, 0.9126], ["Al", 0.0645, 0.7705, 0.7558], ["Al", 0.4203, 0.5884, 0.5344], ["N", 0.7608, 0.3816, 0.6721], ["Si", 0.4877, 0.8303, 0.5615], ["Al", 0.8625, 0.9421, 0.5894], ["Al", 0.7567, 0.423, 0.7268], ["Al", 0.4529, 0.6832, 0.9088], ["N", 0.2769, 0.2098, 0.7336], ["Al", 0.2903, 0.5455, 0.4756], ["N", 0.5503, 0.0778, 0.4677], ["Al", 0.8156, 0.7107, 0.6024], ["Al", 0.0103, 0.4243, 0.7299], ["N", 0.7681, 0.2727, 0.7534], ["Al", 0.4431, 0.196, 0.908], ["Al", 0.1913, 0.2317, 0.7783], ["N", 0.6597, 0.1486, 0.6774], ["N", 0.8253, 0.9468, 0.6975], ["N", 0.281, 0.7346, 0.8237], ["Al", 0.9258, 0.3169, 0.6589], ["N", 0.3012, 0.7421, 0.9064], ["N", 0.4761, 0.5313, 0.8128], ["N", 0.3204, 0.3045, 0.807], ["N", 0.018, 0.691, 0.8003], ["Al", 0.4877, 0.3934, 0.7194], ["Al", 0.6314, 0.9885, 0.5012], ["N", 0.9642, 0.6886, 0.5876], ["N", 0.7444, 0.1942, 0.9053], ["N", 0.8647, 0.322, 0.974], ["N", 0.5657, 0.6976, 0.9554], ["Al", 0.8444, 0.5703, 0.5006], ["N", 0.5484, 0.0756, 0.8905], ["N", 0.754, 0.0479, 0.6094], ["N", 0.5214, 0.7458, 0.5995], ["N", 0.2141, 0.2635, 0.5256], ["Al", 0.8918, 0.1928, 0.883], ["Al", 0.8484, 0.8319, 0.9145], ["Al", 0.1516, 0.6361, 0.8282], ["Al", 0.2094, 0.3587, 0.7129], ["Al", 0.1756, 0.9863, 0.7784], ["Al", 0.1787, 0.1166, 0.9121], ["N", 0.1335, 0.6741, 0.6394], ["Si", 0.6361, 0.7964, 0.9242], ["N", 0.6156, 0.2534, 0.5989], ["N", 0.0627, 0.4926, 0.5639], ["N", 0.3046, 0.9504, 0.7461], ["Al", 0.3263, 0.7978, 0.7267], ["N", 0.7248, 0.6504, 0.5149], ["Al", 0.0425, 0.5632, 0.6127], ["N", 0.064, 0.3238, 0.7705], ["Al", 0.2317, 0.5645, 0.7437], ["Al", 0.6341, 0.2902, 0.6533], ["N", 0.5158, 0.5329, 0.9005], ["Si", 0.9102, 0.8358, 0.6746]]}, "definitions": "The barrier for holes is the channel's valence edge less the insulator's, and that for electrons is the insulator's conduction edge less the channel's. By our own rule, the glass's valence edge passes over one filled level for every 20 anions, which in oxides usually puts it 0.2 to 0.7 eV under the highest, and with nitrogen can put it further. Its conduction edge passes over up to as many empty levels that are spread over fewer than ten atoms.", "run_times": ["r²SCAN and HSE06 on the channel's crystal in our DFT code (8 atoms): 322 s on 16 vCPUs (Intel Xeon).", "melt, quench and vibrations of the glass with PET-MAD, 6 runs (132 atoms): 1,127 to 1,235 s each on 4 vCPUs (Intel Xeon).", "r²SCAN relaxation of the glass in our DFT code, 6 runs (132 atoms): 92 to 486 s each on 16 vCPUs (AMD EPYC, Intel Xeon).", "levels of the glass in our DFT code, once with HSE06 and twice with dielectric-dependent PBE0, 6 runs (132 atoms): 131 to 229 s each on 16 vCPUs (AMD EPYC, Intel Xeon).", "melt and quench of the insulator on the channel with PET-MAD, 10 runs (289 atoms): 1,170 to 1,772 s each on 16 vCPUs (AMD EPYC, Intel Xeon).", "r²SCAN relaxation of the stack in our DFT code, 10 runs (289 atoms): 226 to 484 s each on 16 vCPUs (Intel Xeon)."]}